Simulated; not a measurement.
{"step": "MoOF4* → MoF4* + O*", "covered_by": "CH3*, 8 in the cell, or 7.1 a nm²", "face": "Mo(110)", "about": "Part of a network of reactions for the thermal atomic layer deposition of Mo on itself. The slab was cut from the crystal at rev-vdW-DF2's lattice (a = 3.149 Å), and is 6.7 Å thick, with its lowest 50% of atoms held. In rev-vdW-DF2's tests of this slab with Cl, CO and an adatom, a finer k-mesh than the energies' moved an energy of adsorption by up to 0.03 eV (1.5%), a wider cell (where the site was the same) by 0.02 eV (0.8%), and more held layers by 0.02 eV (0.9%), where the percentages are of those energies' mean size. ", "method": "Plane-wave PAW DFT in our DFT code. rev-vdW-DF2 made the structures and vibrations, from starts that learned potentials proposed, and r²SCAN+rVV10, optB88-vdW and RPBE are single points on those structures. optB88-vdW is close kin to rev-vdW-DF2, so their agreement shows little. RPBE has no dispersion, so it binds large fragments too weakly, to the slab and to each other. A star marks what is adsorbed. Energies are electronic, with no zero-point energy unless they say so. PET-MAD ran with D3 dispersion. The slab is Mo64, with its lowest 32 atoms held, in a cell of 1.12 nm² by 22.5 Å, with a dipole correction. Its k-mesh is 2×2 shifted for structures and 3×3 for energies, which are extrapolated from a Gaussian smearing of 0.2 eV. Each energy had a search for lower electronic states. rev-vdW-DF2's also tested for a magnet, and the other methods have spin only where it found one. In a bond or a structure the slab's atoms are marked (s) and the layer's (l), and z is from the slab's highest atom under the layer alone. Atoms count as bonded within 1.22 times the sum of their covalent radii plus 0.1 Å, and hollows of different stacking aren't told apart. Wavenumbers are with the slab held still, so by the reduced mass the stretch of a bond to one of its atoms is too low, by up to about half where that atom is much the lighter. The layer is held still too, so the stretch of a heavy atom's bond to one of its light atoms can be several times too low. The layer's copies are spectators, and whatever the equation names is added to them. Every structure has that same count, which stay whole on the slab but are arranged anew, and its energy is taken against the layer alone, as its own search arranged it, which needn't be the lowest way. What is added can squeeze the spectators into the rest of a small cell, which can cost more than on a wide face at this coverage. Only a metal atom that is added, bare or in a complex, may bond to spectators, and not if one of its ligands is their like. Any other bond to one counts as another species, and so as another step. Whether such a layer would form, or last at a process's temperature, isn't tested here. Each reactant and product is at its lowest found, in a cell of its own with the whole layer. But MoOF4* was sought by landing the free molecule, so a lower form may lie behind a barrier. A path may pass through such a form, and the values still count from the given one.", "the_layer_alone_in_rev-vdW-DF2": {"copies_by_their_bonds": {"C to 2 Mo; H to 1 Mo": 3, "C to 3 Mo": 3, "C to 2 Mo": 2}}, "search": "The learned potential PET-MAD began 18 scans and 40 guesses with the bonds half made, tried tops in 80 further arrangements of the spectators, and refined the lowest. DFT tried 3 of its lowest paths, and a lower one may exist. Moves between sites, of the spectators too, are taken to be faster than the step.", "known_errors": ["Against 15 barriers of small molecules on Ru, Rh, Ir and NiAl, derived from measurements (three are those of functionals that match molecular beams, one of them RPBE), the mean absolute error was 0.41 eV (46% of the mean size) in rev-vdW-DF2, 0.50 (55%) in r²SCAN+rVV10, 0.35 (39%) in optB88-vdW and 0.16 (18%) in RPBE. On average rev-vdW-DF2 put the 7 from the gas 0.56 eV (77%) too low, the 5 splittings on the surface 0.29 eV (31%) too low and the 3 recombinations 0.28 eV (22%) too high. In rev-vdW-DF2, 29 differences between them of over 0.2 eV (0.87 on average) were 58% off, and 86% had the right sign. So rev-vdW-DF2 missed our pass mark (0.2 eV and 25%, with differences under 50% off and 85% right in sign). RPBE met it. Trends between faces are barely tested. No measured case had a halogen, a precursor or a large ligand, or was on Mo or a silicide.", "In all 26 whole reactions that were checked against tabulated enthalpies (of metal halides, carbonyls and RuO₄), all four methods put the way from the gaseous precursor to the film too far uphill, by a mean 1.6 to 1.9 eV a molecule (47% to 57% of the mean size). Their spread doesn't show this error, and how it's shared among the steps is unknown.", "That check is of clean faces. Among spectators only two values were checked, water's binding among O on Ru and CO's barrier to burning among O on Rh (with 0.44 of a layer, against the measured 0.5), and the mean absolute error was 0.18 eV (20% of the mean size) in rev-vdW-DF2, 0.33 (37%) in r²SCAN+rVV10, 0.18 (21%) in optB88-vdW and 0.27 (30%) in RPBE. These are too few for a pass.", "A lower arrangement may exist. A fragment that is no step's reactant has seldom had such a start.", "Of 161 random states and tops on covered faces, a search twice as long from another seed found one lower by over 0.1 eV for 29 (18%), by 1.12 eV at most, and only a higher one for 25. It found one for 1 of the 2 that had none.", "In 14 random cases with no spin in the narrower cells, VASP's r²SCAN+rVV10 gave the saddles' heights over their two ends within 0.008 eV of this program's on average (1.0% of their mean size), and 0.04 eV at worst."], "outcome": "The top is a saddle that was converged on DFT's forces, with a negative curvature along its mode. DFT relaxations from its two sides gave the structures before and after it. Those could stop at 0.05 eV/Å, so either may be a shelf and no true minimum.", "top_above_the_reactants_eV": {"covered": {"rev-vdW-DF2": 0.34, "r²SCAN+rVV10": 0.4, "optB88-vdW": 0.33, "RPBE": 0.36, "range": "0.07 eV, 20% of their mean size (0.07 eV without RPBE)"}, "clean": {"rev-vdW-DF2": 0.13, "r²SCAN+rVV10": 0.12, "optB88-vdW": 0.12, "RPBE": 0.1}}, "top_above_the_free_molecule_eV": {"covered": {"rev-vdW-DF2": -1.48, "r²SCAN+rVV10": -2.1, "optB88-vdW": -1.56, "RPBE": 0.97, "range": "3.07 eV, 201% of their mean size (0.62 eV without RPBE)", "signs": "differ, but only by RPBE's"}, "clean": {"rev-vdW-DF2": -3.48, "r²SCAN+rVV10": -4.07, "optB88-vdW": -3.59, "RPBE": -1.91}}, "rise_of_the_top_from_the_clean_face_eV": {"rev-vdW-DF2": 1.99, "r²SCAN+rVV10": 1.97, "optB88-vdW": 2.02, "RPBE": 2.88, "range": "0.91 eV, 41% of their mean size (0.05 eV without RPBE)", "signs": "agree"}, "rates": {"about": "By transition-state theory, at kT/h over the highest in free energy of the top and the two sides, with no tunnelling, diffusion or count of equivalent paths. Where two fragments meet, a constant is per site, and is to be multiplied by both coverages. The adsorbate's atoms vibrate harmonically on a rigid slab, with imaginary modes and those under 50 cm⁻¹ raised to that, which understates the entropy of what is loosely bound. They leave out the layer's own vibrations and the entropy of its arrangements. The products apart have no energy here, so no rise to them is counted.", "°C": [200, 300, 400], "forward": {"rev-vdW-DF2_zero_point_change_to_the_top_eV": -0.01, "rev-vdW-DF2_prefactor_over_the_top_at_300_°C_per_s": "2.9e+12", "log10_rate_constant_per_s": {"rev-vdW-DF2": [9.0, 9.6, 10.0], "r²SCAN+rVV10": [8.4, 9.1, 9.6], "optB88-vdW": [9.1, 9.7, 10.1], "RPBE": [8.7, 9.4, 9.8], "range": [0.7, 0.6, 0.5], "range_without_RPBE": [0.7, 0.6, 0.5]}}, "from_the_gas": {"about": "Of an ideal gas that is trapped at every collision, and then either leaves or takes this step, on 15 sites a nm². It assumes a free way to where the path begins, which may be a ready hole in the layer, so the real chance may be orders of magnitude lower.", "collisions_per_site_and_s_at_10_Pa": [5900.0, 5400.0, 4900.0], "log10_chance_per_collision_if_the_way_in_is_free": {"rev-vdW-DF2": [0.0, 0.0, 0.0], "r²SCAN+rVV10": [0.0, 0.0, 0.0], "optB88-vdW": [0.0, 0.0, 0.0], "RPBE": [-16.2, -14.3, -12.9], "range": [16.2, 14.3, 12.9], "range_without_RPBE": [0.0, 0.0, 0.0]}}}, "in_rev-vdW-DF2": {"apart": {"MoOF4*": "Mo to 4 Mo; F to 2 Mo; F to 1 Mo (×2); O to 3 Mo"}, "along_the_path": {"before": {"eV_against_the_top_on_the_structures_mesh": -0.15, "parting_Mo1–O6_Å": 2.13, "bonded": "Mo to 4 Mo; F to 1 Mo (×3); O to 3 Mo"}, "top": {"eV_against_the_top_on_the_structures_mesh": 0.0, "parting_Mo1–O6_Å": 2.62, "bonded": "Mo to 4 Mo; F to 1 Mo (×3); O to 3 Mo"}, "after": {"eV_against_the_top_on_the_structures_mesh": -0.46, "parting_Mo1–O6_Å": 3.54, "bonded": "Mo to 4 Mo; F to 1 Mo (×3); O to 3 Mo"}}, "at_the_top": {"bonds_to_the_slab_Å": {"Mo1–Mo(s)": [2.54, 2.65, 2.98, 3.1], "F2–Mo(s)": [2.31], "F3–Mo(s)": [2.17], "F4–Mo(s)": [2.24], "O6–Mo(s)": [2.05, 2.1, 2.12]}, "own_bonds_Å": {"Mo1–F2": 1.98, "Mo1–F3": 2.02, "Mo1–F4": 1.97, "Mo1–F5": 1.92}, "bader_charge_e": -2.22, "bader_charges_e": {"Mo1": 1.55, "F2": -0.69, "F3": -0.68, "F4": -0.68, "F5": -0.65, "O6": -1.08}, "work_function_eV": {"the_layer_alone": 3.7, "with_it": 4.4}, "wavenumbers_cm-1": "67i 97 117 134 169 187 203 208 230 264 294 321 407 461 478 506 525 571", "to_the_nearest_spectators_Å": ["F3–H(l) 1.94", "F4–H(l) 1.94", "F4–H(l) 1.95"], "structure_Å": "Mo1 0.00 0.00 1.98; F2 -0.80 -1.81 2.10; F3 1.30 1.53 2.12; F4 1.68 -1.01 2.07; F5 -1.04 0.92 3.31; O6 -2.43 0.07 1.00; Mo(s) 1.78 -1.08 -0.16; Mo(s) 0.94 1.47 -0.02; Mo(s) -1.01 -1.08 -0.08; Mo(s) -1.67 1.66 -0.05; Mo(s) -3.74 -1.17 -0.08; H(l) 1.10 3.44 2.47; H(l) 3.40 -0.21 2.45; H(l) 1.47 -2.92 2.44"}}, "notes": ["In RPBE the reactant lies above the free molecule at this structure, so barriers and rates from that state mean little there."], "doubts": ["The barrier to getting through the layer from the gas has no estimate here, and may be what limits this step.", "Some of these results are doubtful; see the notes after them."], "notes_on_the_results": {"doubts": ["On PET-MAD 55 of 112 starts of MoOF4* on the clean face broke up, so it may split as it lands. Its state is only the lowest that stayed whole."]}, "run_times": ["a search for a fragment's layers with the learned potential PET-MAD (128 atoms): 2,259 s on 16 vCPUs (AMD EPYC).", "anneals by molecular dynamics, and relaxations with a learned potential, and not DFT (96 atoms): 105 s on one shared H100.", "relaxations with a learned potential, and not DFT (96 atoms): 1 s on one shared H100.", "rev-vdW-DF2 relaxation of a slab in our DFT code, 5 runs (96 atoms): 73 to 182 s each on 16 vCPUs (AMD EPYC, Intel Xeon).", "rev-vdW-DF2 single point on a slab in our DFT code, with a search for lower electronic states, 4 runs (96 to 102 atoms): 28 to 424 s each on 16 vCPUs (AMD EPYC).", "a search for a fragment's poses with the learned potential PET-MAD (70 atoms): 1,180 s on 16 vCPUs (AMD EPYC).", "a search for a step's saddles with the learned potential PET-MAD, 2 runs (70 to 102 atoms): 781 to 1,475 s each on 16 vCPUs (AMD EPYC, Intel Xeon).", "a search for a fragment's poses among spectators with the learned potential PET-MAD (102 atoms): 957 s on 16 vCPUs (AMD EPYC).", "rev-vdW-DF2 search for a saddle and its ends in our DFT code, with the learned potential PET-MAD choosing the steps (102 atoms): 3,753 s on 16 vCPUs (Intel Xeon).", "r²SCAN+rVV10 single point on a slab in our DFT code, with a search for lower electronic states, 2 runs (96 to 102 atoms): 223 to 262 s each on 16 vCPUs (AMD EPYC).", "optB88-vdW single point on a slab in our DFT code, with a search for lower electronic states, 2 runs (96 to 102 atoms): 124 to 227 s each on 16 vCPUs (Intel Xeon).", "RPBE single point on a slab in our DFT code, with a search for lower electronic states, 2 runs (96 to 102 atoms): 71 to 133 s each on 16 vCPUs (AMD EPYC, Intel Xeon).", "rev-vdW-DF2 force constants of an adsorbate by finite differences in our DFT code (102 atoms): 804 s on 16 vCPUs (Intel Xeon)."]}